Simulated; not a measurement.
{"formula": "Fe2B", "space_group": "I4/mcm", "property": "barrier to an atom's migration", "of": {"atom": "Fe", "mechanism": "vacancy", "path": "the easiest"}, "method": {"name": "r²SCAN in a supercell, on paths from nudged elastic bands in the learned potential PET-OMat", "program": "The DFT code, with UPET 0.3.1 and ASE 3.30 for the paths", "known_error": "For vacancies in eight pure metals in our tests, plain r²SCAN missed measured barriers by 0.12 eV on average."}, "notes": ["The barrier is the least energy, above the lowest form of one isolated vacancy, at which the hops that were found join into an endless path. The energy to make the vacancy, its binding to other defects, and zero-point motion are left out.", "The supercell has 48 atoms and repeats every 8.4 Å, with the crystal's lattice held. The vacancy is neutral, since the crystal is a metal.", "The potential's own values and the size corrections come from structures that the learned potential PET-OMat relaxed and DFT didn't. The potential was trained on PBE.", "Each energy has its own size correction, for the strain between the defect and its periodic copies, which the potential finds in a cell of 288 atoms.", "For such a defect a potential can be much farther from DFT than for a simple ion in a salt. PET-OMat takes no spins as input, and learned mostly from parallel ones.", "Fixed settings of the search for hops, unless a run says otherwise: BFGS relaxes the defect's forms to 0.015 eV/Å or for 150 steps, whichever comes first. A band starts with 5 to 9 images between its ends, and has springs of 1 eV/Å² and the improved tangent. FIRE moves it to 0.3 eV/Å or for 25 steps, and then, with its top image climbing and looser limits for the others, to 0.04 eV/Å or for 80 steps. A band that passes a resting place is split there. A top image that hasn't settled is then moved on its own, by BFGS. A hop is given up if its ends relax to other places, if over 0.12 eV/Å is left on its top image, or if an atom jumps over 2.2 Å between images. In a larger cell BFGS relaxes each form and saddle to 0.01 eV/Å or for 110 steps, with a saddle kept from moving along its band. Any band still running 120 minutes into the search is stopped, and so is any relaxation at 180 minutes.", "Fixed settings of DFT's correction of a hop: it takes up to 10 quasi-Newton steps, which start from the potential's force constants and move no atom over 0.2 Å. They end once the next is predicted to change the energy by under 0.02 eV, or 0.06 after the last that is allowed, and that change is added. A saddle whose first forces reach 0.15 eV/Å (rms) is also tested by a step off it.", "The remaining notes are on the crystal's structure and ground state.", "r²SCAN can give a metal moments that are too large, or that the real one lacks, and can choose the wrong order."], "caution": "Some of these results are doubtful; see the notes after them.", "values": {"barrier_eV": 1.25, "path_crosses_the_crystal": "in the (110) plane", "hops_calculated_in_DFT": [{"between": "two Fe sites", "length_Å": 2.43, "saddle_above_the_lowest_form_eV": 1.25}], "neighbours_of_the_moving_atom": {"at_the_limiting_saddle": "2 B at 2.01 Å and 4 Fe at 2.46 Å", "nearest_other_atom_there": "B at 2.69 Å", "nearest_B_there_had_they_not_moved": "1.80 Å", "nearest_B_when_it_is_on_its_lattice_site": "4 at 2.17 Å"}, "size_correction_in_the_barrier_eV": -0.09, "by_the_learned_potential_alone": {"barrier_eV": 1.28, "energies_along_the_limiting_hop_without_size_correction_eV": [0.0, 0.36, 1.1, 1.37, 1.02, 0.32, 0.01], "limiting_hop_bows_by_Å": 0.0}}, "structure": {"cell": {"a": 5.095, "c": 4.231}, "sites": [["Fe", "8h", 0.1676, 0.6676, 0], ["B", "4a", 0, 0, 0.25]], "relaxed_in": "r²SCAN", "starting_structure": "a measured one from the Crystallography Open Database"}, "ground_state": {"method": "r²SCAN", "program": "dft", "energy_above_hull_meV_per_atom": 0, "magnetic_order": "ferromagnetic"}, "notes_on_the_results": {"notes": ["The path that was followed crosses the crystal along c. With other hops, which only the potential followed here and puts no higher than the limiting one, a path crosses the crystal in the (110) plane.", "The supercell's net moment is 72.0 μB with the vacancy at rest, and 72.4 at the saddle, where the moving Fe has 2.7. Each was started from one pattern of spins, and other states of the spins or orbitals, which weren't searched, could shift the barrier.", "On the potential's vacancy and saddle, r²SCAN found forces of 0.12 eV/Å (rms). Relaxing them in r²SCAN moved atoms by up to 0.03 Å. That took 1 step for the vacancy and 1 step for the saddle.", "Joining hops into one network in all three directions takes 1.85 eV, by a calculation that rests partly on structures which only the potential relaxed.", "In the supercell the potential has 1.37 eV for the saddle that limits its own easiest path, and on the same structures, with no atom moved, a second potential, MACE-MPA-0, has 1.43 eV.", "The search follows a limited number of forms and hops, and can miss a lower path. Of 5 candidate hops, 3 were followed to a saddle.", "The remaining notes are on the crystal's structure and ground state.", "Learned potentials relaxed some other structures of this formula and put them higher, and DFT didn't calculate them, so one may still be lower."]}, "run_times": {"this_property": ["The learned potential PET-OMat, relaxations and nudged elastic bands for a vacancy's hops (47 atoms, at least 3 paths, minima and saddles relaxed again with 287 atoms): 95 s on 16 vCPUs (AMD EPYC).", "The learned potential PET-OMat, finite-difference Hessian to precondition DFT's steps, 2 runs (47 atoms): 28 to 30 s each on 4 vCPUs (AMD EPYC).", "r²SCAN single point, 4 runs (47 atoms, 5×5×5 k-mesh, spin-polarised): 2.9 to 8.6 min each on 16 vCPUs (AMD EPYC), summing to 26 min.", "Together these used 7.5 vCPU-hours."]}}